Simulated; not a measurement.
{"formula": "Mg2SnO4", "space_group": "Fd-3m", "property": "relaxed structure and formation energy", "method": {"name": "r²SCAN", "program": "dft", "known_error": "On oxides and halides in our tests, it missed measured formation enthalpies by 0.07 eV per atom and volumes by 1% on average. Its competing phases and elements may have used one too. Put on one zero, their energies agreed within 0.13 meV per atom in nine of ten, but about one magnetic run in fifty ended in another state."}, "notes": ["A learned potential took the relaxation's first steps, and DFT finished it. No distortion of lower symmetry was looked for, except any that an order of spins or orbitals brings, so the crystal may be unstable against one.", "The values with spin–orbit coupling rest on a further run, with no atom moved. All the others leave it out.", "The hull is built from a list of measured and predicted phases of these elements, in the same method. Most of those were relaxed by a learned potential and then loosely by DFT, which in a few left the potential's cell as it was.", "The formation energy is relative to hcp Mg, grey Sn and O₂ molecules.", "The relaxed crystal is itself among the listed phases, one from the Materials Project.", "The gap in r²SCAN is typically 20 to 30% too narrow, by our tests."], "structure": {"origin_choice": 2, "cell": {"a": 8.572}, "sites": [["Mg", "16c", 0, 0, 0], ["Sn", "8b", 0.375, 0.375, 0.375], ["O", "32e", 0.2424, 0.2424, 0.2424]], "relaxed_in": "r²SCAN", "before_relaxation": {"source": "a calculated one from the Alexandria database", "space_group": "Fd-3m", "origin_choice": 2, "cell": {"a": 8.675}, "sites": [["Mg", "16c", 0, 0, 0], ["Sn", "8b", 0.375, 0.375, 0.375], ["O", "32e", 0.2422, 0.2422, 0.2422]]}}, "values": {"formation_energy_eV_per_atom": -2.473, "energy_above_hull_meV_per_atom": 37, "cohesive_energy_eV_per_atom": 5.05, "band_gap_eV": 2.73, "gap_is_direct": true, "least_direct_gap_eV": 2.73, "density_g_per_cm3": 4.88, "volume_Å3_per_atom": 11.25, "magnetic_order": "none", "formation_energy_with_spin_orbit_eV_per_atom": -2.471, "band_gap_with_spin_orbit_eV": 2.72, "least_direct_gap_with_spin_orbit_eV": 2.72, "dimensions_of_bonding": 3, "is_polar": false, "nearest_neighbours_Å": {"Sn–O": 1.97, "Mg–O": 2.08}, "neighbours": {"Mg": "6 O at 2.08 Å [MgO₆ octahedron, angles 86 to 94°]", "Sn": "4 O at 1.97 Å [SnO₄ tetrahedron]", "O": "1 Sn at 1.97 Å and 3 Mg at 2.08 Å"}, "shortest_distances_of_other_pairs_Å": {"Mg–Mg": 3.03, "Mg–Sn": 3.55, "Sn–Sn": 3.71}, "lowest_mixture_of_other_formulas": [{"formula": "MgO", "space_group": "Fm-3m", "share_of_atoms": 0.571, "formation_energy_eV_per_atom": -2.973, "structure_is_from": "the Materials Project"}, {"formula": "SnO2", "space_group": "P4_2/mnm", "share_of_atoms": 0.429, "formation_energy_eV_per_atom": -1.869, "structure_is_from": "the Materials Project"}], "energy_above_that_mixture_meV_per_atom": 26}, "measured": ["Measured: density 4.74 g/cm³.", "Measured: density 4.864 g/cm³ (spinel, X-ray density)."], "notes_on_the_results": {"notes": ["Through its 6 O, Mg shares edges with 6 Mg, and corners with 6 Sn. Through its 4 O, Sn shares corners with 12 Mg.", "The crystal lies 37 meV per atom above another structure of this formula, one from Alexandria in space group P4_122. That structure has a formation energy of −2.511 eV per atom and 11.5 Å³ per atom, and is listed with 28 atoms in its primitive cell. On its own mesh of k-points, that structure's gap is 3.8 eV in r²SCAN.", "No moments survive from a start with parallel spins.", "The band gap is direct, at Γ."]}, "run_times": {"relaxation_and_ground_state": ["The learned potential PET-MAD, first guess at the structure, which DFT may not use (14 atoms): 14 s on 4 vCPUs (AMD EPYC).", "r²SCAN single point, 3 runs (14 atoms): from 6 s (4×4×4 k-mesh) to 7 s (6×6×6 k-mesh) on 4 vCPUs (AMD EPYC), summing to 20 s.", "r²SCAN relaxation (14 atoms, 4×4×4 k-mesh, 6 steps): 10 s on 4 vCPUs (AMD EPYC).", "r²SCAN single point with band energies, 2 runs (14 atoms, 4×4×4 k-mesh): 6 s (bands at 2 k-points) and 9 s (bands at 32 k-points) on 4 vCPUs (AMD EPYC).", "r²SCAN+SOC single point with band energies (14 atoms, 4×4×4 k-mesh, bands at 6 k-points): 14 s on 4 vCPUs (AMD EPYC).", "Together these used 4.9 vCPU-minutes."]}}